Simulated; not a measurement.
{"formula": "ZrSiO4", "space_group": "I4_1/amd", "property": "the elastic constants, and the bulk, shear and Young's moduli", "method": {"name": "small strains, starting from the crystal as relaxed in revTPSS", "program": "VASP 6.6.1", "run_in": "revTPSS", "as_run": ["VASP strained the relaxed crystal, in revTPSS."], "in_general": "The cell is strained slightly along each independent direction, its atoms are relaxed, and the elastic constants are read from the stresses, in the ground state's own method and magnetic order. The moduli are Hill's means for a dense polycrystal at 0 K. They say how a perfect crystal gives at first, and nothing of when it yields or breaks. Our DFT code, VASP or ABINIT gives the forces and stresses, and our own scripts fit the constants to them. Outside our DFT code they also relax the atoms, and they correct VASP's stress for its cutoff."}, "notes": ["VASP strained the relaxed crystal, in revTPSS."], "values": {"bulk_modulus_in_GPa": 216, "shear_modulus_in_GPa": 100, "Young's_modulus_in_GPa": 260}, "structure": {"origin_choice": 2, "cell": {"a": 6.651, "c": 6.002}, "sites": [["Zr", "4a", 0, 0.75, 0.125], ["Si", "4b", 0, 0.25, 0.375], ["O", "16h", 0, 0.0658, 0.1948]], "relaxed_in": "revTPSS", "starting_structure": "a measured one from the Crystallography Open Database"}, "notes_on_the_results": {"notes": ["Elastic constants in GPa (atoms relaxed under strains of about 1%, x along a and y in the plane of a and b): C₁₁ = 395, C₁₂ = 65.8, C₁₃ = 147, C₃₃ = 461, C₄₄ = 104, C₆₆ = 44.7.", "A polycrystal, by Hill's mean: bulk modulus 216 GPa, shear modulus 100 GPa, Young's modulus 260 GPa, Poisson's ratio 0.30."]}, "run_times": {"this_calculation": ["The learned potential PET-OMat, finite-difference Hessian to precondition DFT's relaxation, 4 runs (12 atoms): 11 to 12 s each on 4 vCPUs (AMD EPYC), summing to 46 s.", "VASP, revTPSS relaxation in a fixed cell for the elastic constants, 4 runs (12 atoms, 144 k-points): from 1.9 min (2 steps) to 4.7 min (3 steps) on 16 vCPUs (AMD EPYC), summing to 12 min.", "Together these used 3.3 vCPU-hours."]}}